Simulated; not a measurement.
{"formula": "LiSrSeCl", "space_group": "R-3m", "property": "effective masses", "method": {"name": "r²SCAN+rVV10 without spin–orbit coupling or phonons, as the bare bands' conductivity masses, averaged over each edge's carriers at 300 K", "program": "The DFT code and BoltzTraP2 26.3.1", "known_error": "In our tests against HSE06 with spin–orbit coupling, r²SCAN's mean masses were 8% off for the electrons of 12 semiconductors and 13% off for the holes of nine, which were mostly too light."}, "notes": ["A carrier's mass is the harmonic mean over directions.", "The distance to the next band is the least at one k-point, among the states within 0.1 eV of the edge.", "Spin–orbit coupling splits a degenerate valence top, and can make the holes' density-of-states mass lighter.", "Values are capped at 50 mₑ. A heavier mass is only rough, and the interpolation's noise can make it far too light.", "Coordinates of k are in the reciprocal axes of the conventional cell.", "The remaining notes are on the crystal's structure and ground state.", "The gap in r²SCAN+rVV10 is typically 20 to 30% too narrow, by our tests."], "values": {"electron_mass_mₑ": 0.58, "electron_masses_by_direction_mₑ": {"in the ab plane": 0.49, "along c": 0.93}, "electron_density_of_states_mass_mₑ": 1.5, "effective_density_of_conduction_states_at_300_K_per_cm3": 4.6e+19, "conduction_bottom_at": "zone-boundary point k = (0, 0.5, 1)", "distance_to_the_next_conduction_band_eV": 0.4, "hole_mass_mₑ": 2.1, "hole_masses_by_direction_mₑ": {"in the ab plane": 1.4, "along c": "over 50"}, "hole_density_of_states_mass_mₑ": 4.0, "effective_density_of_valence_states_at_300_K_per_cm3": 2e+20, "valence_top_at": "Γ", "distance_to_the_next_valence_band_eV": 0.0}, "structure": {"cell": {"a": 4.409, "c": 36.225}, "sites": [["Li", "6c", 0, 0, 0.1903], ["Sr", "6c", 0, 0, 0.4028], ["Se", "6c", 0, 0, 0.1197], ["Cl", "6c", 0, 0, 0.3007]], "relaxed_in": "r²SCAN+rVV10", "starting_structure": "a calculated one from the Alexandria database"}, "ground_state": {"method": "r²SCAN+rVV10", "program": "dft", "energy_above_hull_meV_per_atom": 70, "magnetic_order": "none"}, "notes_on_the_results": {"notes": ["Holes, whose edge lies at Γ: 1.45 mₑ in the ab plane and 55 along c, with a harmonic mean of 2.14. Their density-of-states mass, with all bands and valleys, is 4.04 mₑ. Two bands meet at the edge, to within 5 meV."]}, "run_times": {"this_property": ["r²SCAN+rVV10 single point with band energies, 2 runs (8 atoms, 50 k-points): 8 s (bands at 5 k-points) and 13 s (bands at 42 k-points) on 4 vCPUs (Intel Xeon).", "r²SCAN+rVV10 single point with band energies, 4 runs (8 atoms, 50 k-points): from 7 s (bands at 250 k-points) to 9 s (bands at 320 k-points) on 16 vCPUs (Intel Xeon), summing to 33 s.", "BoltzTraP2, band interpolation and Boltzmann transport (8 atoms, 7 bands, 426 irreducible k-points): 20 s on 4 vCPUs (AMD EPYC).", "Together these used 12 vCPU-minutes."]}}